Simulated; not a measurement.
{"material": "amorphous Sb₃₃S₆₇", "nominal_atomic_percent": {"S": 67.0, "Sb": 33.0}, "how_its_cells_were_made": "A learned potential (a NEP) cooled 6 melts of about 100 atoms (starting temperature 1200 K) at 0.7 K/ps, under 0.3 GPa, and another, PET-MAD, annealed them. VASP, in r²SCAN+rVV10 without spin, then relaxed each glass's atoms and volume at 0 K. The melts were cooled under a load, which was chosen to bring six trial glasses near their measured densities. So fast a quench leaves more disorder than a real glass has, and the composition may really crystallise or unmix.", "cell": "Number 4 of 6. One cell's values scatter about the glass's.", "atoms_in_the_cell": {"S": 69, "Sb": 34}, "structure": {"method": "A learned potential's quench, last relaxed in r²SCAN+rVV10 by our DFT code.", "cubic_cell_side_angstrom": 14.027, "positions_angstrom": {"S": [[3.66, 0.31, 1.44], [1.23, 5.06, 13.61], [14.0, 5.07, 1.37], [7.09, 0.8, 2.87], [4.23, 3.03, 9.13], [12.44, 7.84, 3.12], [5.21, 3.97, 2.9], [10.93, 0.8, 0.43], [5.96, 0.85, 11.09], [7.52, 5.75, 5.25], [8.58, 4.13, 10.55], [8.16, 6.71, 1.97], [10.45, 13.82, 3.87], [4.62, 13.04, 7.17], [7.12, 9.79, 1.1], [9.1, 3.38, 3.09], [7.51, 8.91, 6.97], [1.26, 3.06, 4.85], [4.42, 11.22, 7.98], [12.0, 10.84, 5.74], [0.89, 11.63, 9.54], [5.41, 11.81, 3.61], [2.45, 5.5, 7.07], [4.22, 9.76, 10.9], [3.09, 8.72, 13.93], [7.72, 13.77, 11.0], [11.26, 13.2, 11.15], [5.42, 2.6, 7.52], [0.27, 8.46, 6.87], [2.79, 0.03, 7.33], [13.37, 4.79, 8.18], [10.03, 10.52, 8.63], [6.61, 12.86, 0.0], [2.38, 12.23, 12.79], [3.08, 1.78, 12.44], [12.01, 10.32, 8.96], [0.33, 7.46, 10.44], [11.02, 1.93, 9.11], [11.03, 4.15, 6.2], [0.18, 0.96, 10.37], [3.57, 8.76, 5.82], [9.08, 2.93, 12.11], [9.08, 4.14, 13.71], [9.5, 9.81, 3.71], [0.15, 1.61, 13.97], [10.65, 7.53, 6.34], [6.4, 4.22, 1.26], [7.16, 6.97, 12.38], [3.45, 6.29, 11.15], [7.59, 13.2, 9.02], [4.65, 11.56, 10.13], [8.19, 12.16, 5.87], [5.77, 6.46, 8.5], [11.83, 2.36, 5.68], [10.56, 7.82, 13.76], [5.44, 3.41, 13.75], [13.91, 10.13, 0.19], [9.7, 7.75, 10.12], [2.11, 13.42, 3.93], [0.99, 10.06, 3.56], [8.61, 1.61, 6.34], [12.15, 4.41, 0.89], [13.27, 13.07, 2.34], [4.63, 7.77, 2.58], [10.41, 11.37, 0.49], [13.5, 13.78, 6.03], [12.06, 4.65, 11.34], [2.06, 6.16, 3.51], [8.31, 10.52, 12.0]], "Sb": [[5.48, 4.94, 10.35], [3.63, 6.4, 13.56], [10.64, 9.94, 12.48], [7.12, 2.85, 4.38], [10.99, 4.37, 8.88], [12.89, 13.1, 9.24], [9.74, 9.79, 6.21], [1.38, 11.89, 1.96], [12.64, 7.76, 8.53], [1.46, 12.37, 6.05], [11.92, 1.61, 11.43], [12.57, 2.0, 1.78], [8.41, 12.49, 3.37], [4.16, 6.63, 4.73], [5.16, 11.24, 1.16], [5.21, 0.82, 13.52], [2.23, 2.71, 0.54], [7.54, 1.66, 8.54], [8.32, 6.63, 7.47], [6.91, 8.44, 3.16], [11.97, 10.28, 3.34], [2.38, 13.32, 10.59], [2.49, 7.86, 7.84], [4.74, 0.15, 3.7], [12.37, 12.76, 0.01], [0.48, 8.27, 1.88], [9.55, 6.29, 12.15], [9.53, 5.73, 3.8], [0.63, 5.42, 5.36], [0.31, 5.01, 10.46], [10.21, 13.68, 6.27], [0.08, 2.08, 6.76], [1.72, 9.91, 12.16], [7.42, 8.73, 10.61]]}}, "density": {"method": "The volume that VASP's r²SCAN+rVV10 gave after the learned potential's quench.", "known_error": "It was about 4% under the measured density in 32 chalcogenide glasses and films.", "g_per_cm3": 3.82}, "thermal_conductivity": {"method": "Calculated by the harmonic theory of Allen and Feldman, in r²SCAN+rVV10 without spin, by our plane-wave PAW DFT code. That relaxed the cell's atoms again at its volume, to 0.003 eV/Å, and found its force constants by perturbation theory, at 300 eV and Γ. They were interpolated to 4×4×4 wavevectors, with the long-ranged forces of the Born charges. A mode's diffusivity sums its couplings to the others by the heat flux, and we gave that sum's delta function a Gaussian's standard deviation of 0.48 meV, which is four spacings of the lower half of the modes. The modes have Bose–Einstein statistics, and the structure is frozen at every temperature. Anharmonicity, the long free paths of sound waves, any electrons' heat and a film's interfaces are left out.", "known_error": "It usually reads low, and it failed its check on changes. For about 35 chalcogenide glasses and films at room temperature, it gave a median of about 0.75 of the measured value, and 0.6 to 1.15 for eight in ten. Most bulk selenides read about 0.7, as did Ge₂Sb₂Te₅, the best-measured film, while one laboratory's films and two Te-rich glasses mostly read high. It followed the changes among bulk Ge–Ga–Se glasses, but among like tellurides it did worse than assuming none. Other temperatures are unchecked, and many such glasses soften or crystallise below 600 K.", "at_300_k_w_per_m_k": 0.21, "along_x_y_and_z_at_300_k_w_per_m_k": [0.2, 0.228, 0.202], "by_temperature_w_per_m_k": {"100 K": 0.169, "150 K": 0.19, "200 K": 0.201, "250 K": 0.206, "300 K": 0.21, "400 K": 0.213, "500 K": 0.215, "600 K": 0.216}}, "run_times": ["r²SCAN+rVV10 relaxation, perturbation theory with a field and Allen–Feldman sums in our DFT code (103 atoms): 808 s on 16 vCPUs (AMD EPYC)."]}